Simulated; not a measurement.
{"formula": "Ca2TiSiO6", "space_group": "Fm-3m", "property": "Seebeck coefficient against doping and temperature", "of": {"carriers": "electrons"}, "method": {"name": "Boltzmann equation at a constant relaxation time, on HSE06's bands with spin–orbit coupling, as our own script fitted them to its levels and r²SCAN's", "program": "The DFT code and BoltzTraP2 26.3.1"}, "notes": ["BoltzTraP2 interpolated the bands from 66 k-points that symmetry leaves distinct, and misses further points near the edges by about 1 meV.", "Each mass is that of one parabolic band with as many electrons and the same conductivity or Seebeck coefficient.", "While one sign of carrier conducts, the coefficient depends on how the relaxation time changes with energy, and not on its length. The second set of values has scattering in proportion to the density of states, which in doped crystals missed measurements by more, nearly always falling short, and sometimes had the wrong sign.", "Doping only moves the Fermi level in the static crystal's bands, which is crude at 10²¹ per cm³. Phonon drag and polarons are left out, and whether the crystal can be so doped or so heated isn't calculated.", "The remaining notes are on the crystal's structure and ground state.", "The measured crystal that matches it was made under high pressure, and may be only metastable at normal pressure.", "The gap in r²SCAN is typically 20 to 30% too narrow, by our tests."], "caution": "Some of these results are doubtful; see the notes after them.", "structure": {"cell": {"a": 7.413}, "sites": [["Ca", "8c", 0.25, 0.25, 0.25], ["Ti", "4a", 0, 0, 0], ["Si", "4b", 0.5, 0.5, 0.5], ["O", "24e", 0.2605, 0, 0]], "relaxed_in": "r²SCAN", "starting_structure": "a measured one from the Crystallography Open Database"}, "values": {"net_doping_per_cm3": [1e+18, 1e+19, 1e+20, 1e+21], "seebeck_coefficient_microvolt_per_K": {"300 K": [-648, -450, -258, -104], "600 K": [-752, -554, -357, -176], "900 K": [-806, -608, -410, -220]}, "seebeck_coefficient_with_scattering_by_density_of_states_microvolt_per_K": {"300 K": [-572, -376, -191, -54], "600 K": [-678, -480, -285, -114], "900 K": [-738, -540, -344, -159]}, "conductivity_over_relaxation_time_1e18_per_ohm_m_s": {"300 K": [0.021, 0.21, 2.1, 20], "600 K": [0.019, 0.19, 1.9, 18], "900 K": [0.017, 0.17, 1.7, 16]}, "fermi_level_above_the_conduction_band_bottom_eV": {"300 K": [-0.12, -0.06, 0.0, 0.1], "600 K": [-0.31, -0.19, -0.07, 0.07], "900 K": [-0.53, -0.35, -0.17, 0.03]}, "conductivity_mass_in_electron_masses": {"300 K": [1.3, 1.3, 1.3, 1.4], "600 K": [1.5, 1.5, 1.5, 1.5], "900 K": [1.6, 1.6, 1.6, 1.7]}, "seebeck_mass_in_electron_masses": {"300 K": [3.3, 3.3, 3.4, 3.8], "600 K": [3.7, 3.7, 3.7, 3.9], "900 K": [3.8, 3.8, 3.8, 3.8]}, "highest_power_factor_over_relaxation_time_1e10_W_per_m_K2_s": {"300 K": 21, "600 K": 57, "900 K": 79}, "doping_at_that_power_factor_per_cm3": {"300 K": 9e+20, "600 K": 1e+21, "900 K": 1e+21}, "seebeck_coefficient_at_that_power_factor_microvolt_per_K": {"300 K": -110, "600 K": -176, "900 K": -220}, "gap_of_these_bands_eV": 4.06}, "ground_state": {"method": "r²SCAN", "program": "dft", "energy_above_hull_meV_per_atom": 82, "magnetic_order": "none"}, "notes_on_the_results": {"notes": ["The bands are r²SCAN's, corrected by a fit to HSE06's own levels at 44 k-points. Near the edges the fit misses a point that is left out of it by about 1 meV, on average.", "The bands have a gap of 4.06 eV, against a gap of 2.86 eV in r²SCAN with spin–orbit coupling.", "Within 0.3 eV of their bottom, the conduction bands have minima at Γ (one valley, shared by 2 bands) and at Γ (one valley, 0.03 eV higher).", "The highest power factor is sought among the dopings of 10¹⁷ to 10²¹ per cm³ that give the coefficient the carriers' own sign, and leave the Fermi level within 0.5 eV of the gap. At 600 and 900 K it is still rising at one of those limits."], "on_the_method": {"known_error": "In our only tests with gaps over 1 eV in r²SCAN, on three oxides and TiCoSb, whose gaps reach 2.2 eV, it fell short of all 14 measured coefficients, typically by a third."}}, "run_times": {"this_property": ["r²SCAN+SOC single point with band energies, 4 runs (10 atoms, 5×5×5 k-mesh): from 8 s (bands at 2 k-points) to 15 s (bands at 20 k-points) on 4 vCPUs (AMD EPYC), summing to 46 s.", "r²SCAN+SOC single point with band energies (10 atoms, 5×5×5 k-mesh, bands at 59 k-points): 11 s on 16 vCPUs (AMD EPYC).", "Gaussian-process model of a hybrid's correction to the bands, 3 runs: 1 to 2 s each on 4 vCPUs (Intel Xeon), summing to 4 s.", "HSE06+SOC single point with band energies, 2 runs (10 atoms, 4×4×4 k-mesh, light settings): 62 s (bands at 16 k-points) and 65 s (bands at 20 k-points) on 16 vCPUs (AMD EPYC).", "BoltzTraP2, band interpolation and Boltzmann transport (10 atoms, 9 bands, 66 irreducible k-points): 8 s on 4 vCPUs (Intel Xeon).", "BoltzTraP2, band interpolation and search for valleys (10 atoms, 9 bands, 66 irreducible k-points): 3 s on 4 vCPUs (Intel Xeon).", "Together these used 41 vCPU-minutes."]}}